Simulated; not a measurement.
{"formula": "K3La(AsO4)2", "space_group": "P2_1", "property": "surface energy and band edges", "of": {"face": "(1 0 0)", "termination": "K, with O at 0.22 Å beneath it as cut"}, "method": {"name": "r²SCAN on a slab, with HSE06 for the band edges that are marked so", "program": "dft", "known_error": "In our tests on ten faces, ionisation energies were on average 0.4 eV off in HSE06 and 0.8 in r²SCAN, and up to 1.1 and 1.7 too low (MgO), and seven faces' affinities 0.3 and 0.4 eV off on average, and up to 0.9 and 1.2; the surface energy is untested."}, "notes": ["The cut parts a slightly buckled plane of atoms, and a face that ends in the whole plane can have very different values.", "The cut breaks 27.4 K–O (2.63 to 3.42 Å) and 3.4 K–As (3.38 Å) bonds per nm², for the two new faces together.", "The slab is bare and stoichiometric. A learned potential (PET-OMat) chose its cut and starting positions, from which r²SCAN relaxed it, with its middle held. A reconstruction may have been missed.", "The remaining notes are on the crystal's structure and ground state.", "The gap in r²SCAN is typically 20 to 30% too narrow, by our tests."], "values": {"surface_energy_J_per_m2": 0.38, "ionisation_energy_eV": 5.35, "electron_affinity_eV": 0.46, "ionisation_energy_hse06_eV": 6.19, "electron_affinity_hse06_eV": 0.18, "tensile_surface_stress_averaged_over_directions_N_per_m": 0.2, "outer_atoms_move_out_from_slab_middle_A": {"K": -0.22}}, "structure": {"cell": {"a": 7.618, "b": 5.882, "c": 9.946, "beta": 91.35}, "sites": [["K", "2a", 0.0088, 0, 0.1928], ["K", "2a", 0.1408, 0.5113, 0.407], ["K", "2a", 0.3062, 0.9878, 0.9171], ["La", "2a", 0.4908, 0.484, 0.7089], ["As", "2a", 0.2557, 0.4871, 0.0841], ["As", "2a", 0.301, 0.0143, 0.574], ["O", "2a", 0.0382, 0.4733, 0.0994], ["O", "2a", 0.2095, 0.9923, 0.4178], ["O", "2a", 0.2216, 0.2439, 0.6557], ["O", "2a", 0.2618, 0.7775, 0.6645], ["O", "2a", 0.318, 0.4828, 0.9217], ["O", "2a", 0.3335, 0.7299, 0.1562], ["O", "2a", 0.3504, 0.2623, 0.1649], ["O", "2a", 0.4831, 0.5706, 0.4489]], "relaxed_in": "r²SCAN", "starting_structure": "a calculated one from the Materials Project", "slab": {"atoms": 84, "thickness_A": 22.8, "surface_cell": {"a": 5.88, "b": 9.95, "gamma": 90.0}}}, "ground_state": {"method": "r²SCAN", "program": "dft", "energy_above_hull_meV_per_atom": 0, "magnetic_order": "none"}, "run_times": {"this_property": ["The learned potential PET-OMat, first guess at the structure, which DFT may not use (28 atoms): 11 s on 4 vCPUs (AMD EPYC).", "The learned potential PET-OMat, screening and relaxations of candidate slabs, 4 runs: from 4.3 min (at most 128 atoms, 1 face) to 12 min (at most 128 atoms, 13 faces) on 16 vCPUs, summing to 26 min.", "r²SCAN relaxation in a fixed cell, 6 runs (cell with vacuum): from 26 s (56 atoms, 6 k-points, 5 steps) to 95 s (84 atoms, 6 k-points, 6 steps) on 16 vCPUs, summing to 5.4 min.", "r²SCAN single point, 9 runs: from 11 s (28 atoms, 48 k-points) to 46 s (84 atoms, 12 k-points, cell with vacuum) on 16 vCPUs, summing to 4.3 min.", "r²SCAN single point, 3 runs: from 48 s (28 atoms, 32 k-points) to 75 s (28 atoms, 36 k-points) on 4 vCPUs (Intel Xeon), summing to 3.1 min.", "r²SCAN single point with band energies, 3 runs (84 atoms, cell with vacuum): from 85 s (8 k-points, bands at 18 k-points) to 1.8 min (12 k-points, bands at 22 k-points) on 16 vCPUs (AMD EPYC), summing to 4.8 min.", "r²SCAN single point with band energies, 2 runs (28 atoms, 18 k-points, bands at 1 k-point): 31 s each on 4 vCPUs (Intel Xeon).", "HSE06 single point with band energies (28 atoms, 18 k-points, bands at 1 k-point): 40 s on 16 vCPUs (Intel Xeon).", "HSE06 single point, 3 runs (56 atoms, cell with vacuum): from 49 s (3 k-points) to 88 s (6 k-points) on 16 vCPUs (AMD EPYC), summing to 3.6 min.", "Together these used 12 vCPU-hours.", "These runs were for 3 cuts of its faces together."]}}